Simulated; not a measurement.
{"film": "organosilicate glass (SiCOH) with one methyl group to three Si", "guest": "Nb", "method": "Plane-wave PAW DFT in our DFT code, at Γ, in fixed periodic cells with one added atom of the guest. Many starts were proposed by a learned potential, and r²SCAN found every structure here, with a cutoff of 330 eV, coarse grids and a held total spin. Energies are single points at those structures, with a free spin and the program's search for lower electronic states, in r²SCAN, r²SCAN+rVV10 and PBEsol at 570 eV, and in HSE06 and DD-PBE0 at 510 eV. (The cutoffs are smooth, and the program's warnings quote their upper ends, 10% higher.) Another method may prefer another site, spin or path than r²SCAN's. DD-PBE0 is PBE0 with 1/ε∞ of exact exchange, here 0.48. A full shell with a wide gap was tested for a magnetic state only in r²SCAN. There is no spin–orbit coupling, and no thermal or zero-point term. A cell's highest filled and lowest empty Kohn–Sham levels are given where they lie at the guest, shifted for its images, which can put them outside the gap.", "cells": "The film is modelled by 5 periodic cells, with no surface, which were chosen from 12 for a low energy and a wide gap. Each was built from chosen groups, with no dangling bond, by Wooten, Winer and Weaire's bond switching on our own rough springs, at a chosen 1.72 g/cm³, so its chemistry is assumed, and a deposited film has more defects. The learned potential PET-MAD-S 1.6 then relaxed each, with or without a brief anneal, and kept whichever of 60 or more local disturbances lowered it, and r²SCAN+rVV10 relaxed it to zero stress. This record uses 3 of them.", "check_against_measurements": "We found no measured energy of solution or charge level to check these against. Ten ions' bonds in silica, two silicate glasses and As₂Se₃ were a mean of 3.7% from those in X-ray absorption, and mostly too long, which missed our mark of 3%. The measured ions have compensating charges nearby, which these lack, and six are in a glass of another composition.", "known_errors": "Cells scatter by a median 0.14 eV, and in 10 trials another seed's first search moved the stablest energy by a mean of 0.15 eV (each about 6% of a typical one), and at worst by 0.65 eV. In cells four times as large, 9 energies at charge +1 moved by a mean of 0.02 eV (about 1%), 16 at +2 by 0.10 eV (2%), and 10 at higher charges by 0.25 eV (5%), and at worst by 0.53 eV. About a tenth of charged sites have a potential that is centred away from the guest, and can be further off. VASP's r²SCAN, at the same structures, differed from 21 energies of solution by a mean of 0.04 eV (1.5%). A search twice as hard found a site over 0.1 eV lower for 16 of 81 charges, and ended that much higher for 3. Real films have rarer and deeper sites, and other defects, than a few small cells do, and their density may differ.", "film_alone": {"atoms_in_a_cell": {"Si": 30, "C": 10, "O": 55, "H": 30}, "density_g_per_cm3": 1.79, "r²SCAN_permittivity_at_Γ_as_a_median_of_three_cells": {"static": 3.27, "optical": 2.07}, "gap_at_Γ_eV": {"r²SCAN": 6.36, "r²SCAN+rVV10": 6.22, "PBEsol": 5.68, "HSE06": 7.25, "DD-PBE0": 10.12}}, "definitions": "An energy of solution is that of moving one atom from its own crystal (bcc Nb, relaxed in each semilocal method on a dense mesh), or from the vacuum, to the lowest site found in a cell. Any electrons go to or from the middle of that method's gap. A real contact sets another Fermi level, and each eV higher adds the charge × 1 eV, so a negative energy needn't mean that the metal dissolves. A charge is the whole cell's, and needn't be the guest's oxidation state. Its images are corrected by Kumagai and Oba's scheme. Charges from 0 to +2 were tried. A learned potential relaxed over 100 starts in a cell, in its voids and its bonds, and at each charge r²SCAN relaxed the lowest few and some others. The guest replaces no atom, so a slow reaction with the film could end lower. A charge has values only if r²SCAN leaves no loose electron, hole or spin in the film in at least half of the cells, though the film's own bonds may take up or give a pair of electrons. A level under 0 or over the gap lies in a band. Two of the film's atoms count as bonded up to 0.33 Å over their covalent radii's sum, unless both are Si, Ge, B or P and they share two or more N, O or C neighbours. A bond is listed as broken or made only if their distance also changes by over 0.5 Å, and a metal's contacts with metals, Si or Ge aren't listed.", "stablest_charge_at_mid-gap": {"r²SCAN": "+1", "r²SCAN+rVV10": "+1", "PBEsol": "+1", "HSE06": "+1", "DD-PBE0": "+2"}, "its_mean_energy_of_solution_eV": {"from_its_crystal": {"r²SCAN": 3.62, "r²SCAN+rVV10": 3.54, "PBEsol": 4.15}, "from_the_free_atom": {"r²SCAN": -2.8, "r²SCAN+rVV10": -3.22, "PBEsol": -3.56, "HSE06": -2.8, "DD-PBE0": -3.08}}, "references'_moments_μB": {"the_free_atom": 5.0}, "mean_charge_levels_over_the_valence_edge_eV": {"r²SCAN": {"+2/+1": 2.42, "+1/0": 3.84}, "r²SCAN+rVV10": {"+2/+1": 2.46, "+1/0": 3.85}, "PBEsol": {"+2/+1": 1.94, "+1/0": 3.59}, "HSE06": {"+2/+1": 3.19, "+1/0": 4.61}, "DD-PBE0": {"+2/+1": 5.24, "+1/0": 6.43}}, "methods_agree_on": {"the_stablest_charge": false, "the_sign_from_its_crystal": true, "the_sign_from_the_free_atom": true}, "by_charge": {"0": {"mean_from_its_crystal_eV": {"r²SCAN": 4.28, "r²SCAN+rVV10": 4.28, "PBEsol": 4.9}, "mean_from_the_free_atom_eV": {"r²SCAN": -2.14, "r²SCAN+rVV10": -2.48, "PBEsol": -2.81, "HSE06": -1.81, "DD-PBE0": -1.53}, "r²SCAN_lowest_sites": {"cell 1": {"from_its_crystal_eV": 4.4, "film's_bonds_changed": {"broken": {"Si–O": 1}}, "neighbours_Å": "O 2.02, O 2.40, Si 2.56, O 2.61, O 2.69, O 2.73", "guest's_Bader_charge_e": 1.24, "cell's_moment_μB": 3.0, "guest's_Hirshfeld_moment_μB": 2.38, "highest_filled_level": {"over_the_film's_valence_edge_eV": 4.42, "share_on_the_guest": 0.7}, "lowest_empty_level": {"over_the_film's_valence_edge_eV": 6.03, "share_on_the_guest": 0.69}, "atoms_within_3.6_Å_of_the_guest_xyz": "O 1.29 1.53 0.30; O -1.76 -0.93 1.34; Si 1.77 -1.68 0.75; O -2.07 -1.12 -1.13; O -1.09 1.87 -1.61; O -1.50 2.07 0.95; O -0.57 0.74 3.01; Si -2.95 -1.27 0.25; O 0.31 0.47 -3.23; Si -1.73 2.82 -0.47; Si -1.49 -0.58 2.94; Si -0.84 2.24 2.44; Si 1.76 2.75 1.22; O 2.82 -0.98 1.86; O 2.86 -2.03 -0.50"}, "cell 2": {"from_its_crystal_eV": 3.95, "film's_bonds_changed": {"broken": {"C–H": 2}}, "neighbours_Å": "H 1.75, H 1.75, C 2.18, C 2.20, O 2.38, O 2.85", "guest's_Bader_charge_e": 1.84, "cell's_moment_μB": 1.0, "guest's_Hirshfeld_moment_μB": 0.88, "highest_filled_level": {"over_the_film's_valence_edge_eV": 3.59, "share_on_the_guest": 0.67}, "lowest_empty_level": {"over_the_film's_valence_edge_eV": 5.29, "share_on_the_guest": 0.64}, "atoms_within_3.6_Å_of_the_guest_xyz": "H -0.89 -0.33 -1.47; H 1.55 -0.76 0.31; C -1.29 -1.67 0.55; C -0.57 1.62 1.37; O 1.32 0.82 -1.81; H -1.11 -1.67 1.65; H -0.34 1.20 2.36; H -2.34 -1.40 0.39; H -1.62 1.89 1.34; O 1.89 2.11 0.34; H -1.70 1.83 -1.86; Si 0.59 2.96 0.93; Si 2.51 1.73 -1.10; Si -1.08 -3.40 0.00"}, "cell 3": {"film's_bonds_changed": {"broken": {"C–H": 1}, "made": {"Si–H": 1}}, "neighbours_Å": "H 1.89, O 2.25, C 2.29, O 2.40, O 2.66, O 2.86", "guest's_Bader_charge_e": 1.32, "cell's_moment_μB": 3.0, "guest's_Hirshfeld_moment_μB": 2.53, "highest_filled_level": {"over_the_film's_valence_edge_eV": 4.13, "share_on_the_guest": 0.79}, "atoms_within_3.6_Å_of_the_guest_xyz": "H -0.30 -0.39 -1.82; O 1.77 0.40 -1.34; C 0.75 -1.99 0.84; O 0.68 0.27 2.28; O -1.85 0.39 1.87; H -0.11 -2.64 1.01; O -1.34 2.32 -1.00; H 1.48 -2.53 0.24; Si 1.48 -1.22 2.29; Si 0.95 0.14 -2.83; Si -0.65 1.06 2.82; O 1.05 3.18 0.25; O -0.05 1.39 -3.23; Si 3.16 1.23 -1.01; O -0.45 2.60 2.36"}}}, "+1": {"mean_from_its_crystal_eV": {"r²SCAN": 3.62, "r²SCAN+rVV10": 3.54, "PBEsol": 4.15}, "mean_from_the_free_atom_eV": {"r²SCAN": -2.8, "r²SCAN+rVV10": -3.22, "PBEsol": -3.56, "HSE06": -2.8, "DD-PBE0": -2.9}, "r²SCAN_lowest_sites": {"cell 1": {"from_its_crystal_eV": 3.71, "charge_correction_in_that_eV": 0.47, "film's_bonds_changed": {"broken": {"Si–O": 1}}, "neighbours_Å": "O 1.92, O 2.23, O 2.29, O 2.40, Si 2.50", "guest's_Bader_charge_e": 1.58, "cell's_moment_μB": 2.0, "guest's_Hirshfeld_moment_μB": 1.69, "highest_filled_level": {"over_the_film's_valence_edge_eV": 2.46, "share_on_the_guest": 0.71}, "lowest_empty_level": {"over_the_film's_valence_edge_eV": 3.67, "share_on_the_guest": 0.68}, "atoms_within_3.6_Å_of_the_guest_xyz": "O 0.53 1.48 1.10; O 1.08 -1.96 -0.01; O -1.84 1.21 -0.64; O -1.01 -0.50 -2.12; Si 0.20 -1.98 1.52; Si -1.74 0.99 -2.28; O -2.47 1.10 1.81; Si 1.38 -2.80 -1.39; H 0.37 2.19 -2.62; Si -2.80 1.95 0.50; Si 0.59 2.28 2.52; O 1.34 -1.93 2.69"}, "cell 2": {"from_its_crystal_eV": 3.51, "charge_correction_in_that_eV": 0.48, "film's_bonds_changed": {"broken": {"C–H": 1}}, "neighbours_Å": "H 1.77, C 2.23, O 2.25, O 2.26, O 2.36, O 2.39, O 2.53", "guest's_Bader_charge_e": 1.74, "cell's_moment_μB": 2.0, "guest's_Hirshfeld_moment_μB": 1.65, "highest_filled_level": {"over_the_film's_valence_edge_eV": 2.36, "share_on_the_guest": 0.71}, "lowest_empty_level": {"over_the_film's_valence_edge_eV": 4.79, "share_on_the_guest": 0.64}, "atoms_within_3.6_Å_of_the_guest_xyz": "H -1.58 0.36 -0.70; C 0.95 -2.02 -0.10; O -0.01 -0.65 -2.16; O -1.62 -0.01 1.57; O 1.29 0.27 1.96; O 2.28 0.67 -0.27; O -0.81 2.27 0.78; H 2.02 -1.89 0.08; H 0.55 -2.77 0.58; Si 0.46 -2.23 -1.81; Si -2.19 1.53 1.27; Si 2.40 1.27 1.26; Si -0.70 0.19 -3.42; O 1.77 2.75 1.25; Si -1.77 -1.03 2.88; O -1.01 1.70 -2.95"}, "cell 3": {"from_its_crystal_eV": 3.65, "charge_correction_in_that_eV": 0.47, "film's_bonds_changed": {"broken": {"C–H": 1}}, "neighbours_Å": "H 1.74, O 2.16, C 2.27, O 2.37, O 2.38, O 2.46, O 2.77", "guest's_Bader_charge_e": 1.7, "cell's_moment_μB": 2.0, "guest's_Hirshfeld_moment_μB": 1.65, "highest_filled_level": {"over_the_film's_valence_edge_eV": 2.44, "share_on_the_guest": 0.7}, "lowest_empty_level": {"over_the_film's_valence_edge_eV": 4.04, "share_on_the_guest": 0.69}, "atoms_within_3.6_Å_of_the_guest_xyz": "H -1.64 -0.33 0.48; O -0.26 1.93 0.93; C 0.24 -0.31 2.24; O -0.80 -1.42 -1.72; O 1.82 -1.40 -0.64; O 0.16 0.80 -2.32; O 2.34 1.09 -1.02; Si -0.42 1.34 2.53; H -0.39 -1.10 2.65; H 1.27 -0.44 2.59; Si -0.23 -0.63 -3.04; Si 1.34 1.96 -2.03; Si 3.03 -0.39 -1.13; H -2.67 1.89 -0.06; O 0.76 3.15 -1.09; Si -1.10 -3.00 -1.29; Si 0.32 3.43 0.45; Si 1.75 -3.05 -0.25; H 0.85 -2.81 2.01"}}}, "+2": {"mean_from_its_crystal_eV": {"r²SCAN": 4.39, "r²SCAN+rVV10": 4.19, "PBEsol": 5.05}, "mean_from_the_free_atom_eV": {"r²SCAN": -2.03, "r²SCAN+rVV10": -2.57, "PBEsol": -2.66, "HSE06": -2.36, "DD-PBE0": -3.08}, "r²SCAN_lowest_sites": {"cell 1": {"from_its_crystal_eV": 4.52, "charge_correction_in_that_eV": 1.87, "film's_bonds_changed": "none", "neighbours_Å": "H 2.17, O 2.23, O 2.29, O 2.38, O 2.40, O 2.42", "guest's_Bader_charge_e": 1.58, "cell's_moment_μB": 3.0, "guest's_Hirshfeld_moment_μB": 2.43, "highest_filled_level": {"over_the_film's_valence_edge_eV": 0.59, "share_on_the_guest": 0.75}, "lowest_empty_level": {"over_the_film's_valence_edge_eV": 3.26, "share_on_the_guest": 0.62}, "atoms_within_3.6_Å_of_the_guest_xyz": "H 0.42 -2.13 -0.01; O -0.82 2.00 0.55; O 2.07 0.67 0.70; O -1.94 -1.23 -0.61; O 0.39 0.46 -2.33; O -0.32 0.40 2.37; C 1.19 -2.11 0.80; Si 2.63 -0.92 0.80; H 0.70 -2.24 1.77; Si -0.38 2.05 2.16; O -2.26 -1.24 1.98; Si -3.09 -1.20 0.61; Si 0.63 -0.98 -3.17; Si -2.20 -1.34 -2.26; Si -1.26 3.15 -0.55; O -0.36 2.88 -1.84; Si -1.28 -0.71 3.15; O -0.78 -1.77 -2.91; O 1.80 -1.78 -2.42; H 1.69 -3.06 0.57; Si 2.43 2.24 1.29; O 1.12 2.59 2.22"}, "cell 2": {"from_its_crystal_eV": 3.96, "charge_correction_in_that_eV": 1.84, "film's_bonds_changed": "none", "neighbours_Å": "O 2.27, O 2.29, O 2.31, O 2.31, O 2.33, O 2.48", "guest's_Bader_charge_e": 1.57, "cell's_moment_μB": 3.0, "guest's_Hirshfeld_moment_μB": 2.47, "highest_filled_level": {"over_the_film's_valence_edge_eV": 1.0, "share_on_the_guest": 0.75}, "lowest_empty_level": {"over_the_film's_valence_edge_eV": 3.61, "share_on_the_guest": 0.68}, "atoms_within_3.6_Å_of_the_guest_xyz": "O -1.71 -1.27 0.79; O 1.23 -1.85 -0.58; O -1.28 -0.91 -1.69; O 1.78 0.39 -1.43; O 0.66 0.77 2.09; O -1.05 2.07 0.85; Si -2.56 -1.30 -0.67; Si 0.16 2.34 1.92; Si 2.58 -1.06 -1.21; Si -1.09 -2.37 1.93; Si 1.35 1.30 -2.77; O -0.28 -1.48 3.02; O 0.01 0.63 -3.35; Si -0.86 -0.74 -3.30; O -0.03 -3.31 1.16; Si 0.52 -0.16 3.47; Si 0.90 -3.43 -0.17"}, "cell 3": {"from_its_crystal_eV": 4.69, "charge_correction_in_that_eV": 1.92, "film's_bonds_changed": "none", "neighbours_Å": "O 2.19, O 2.23, O 2.26, O 2.33, O 2.35", "guest's_Bader_charge_e": 1.53, "cell's_moment_μB": 3.0, "guest's_Hirshfeld_moment_μB": 2.5, "highest_filled_level": {"over_the_film's_valence_edge_eV": 0.39, "share_on_the_guest": 0.78}, "lowest_empty_level": {"over_the_film's_valence_edge_eV": 2.54, "share_on_the_guest": 0.7}, "atoms_within_3.6_Å_of_the_guest_xyz": "O -0.68 -1.52 -1.42; O 1.38 0.61 1.64; O -1.53 1.02 1.31; O -2.01 0.46 -1.08; O 2.00 -1.21 -0.23; Si -2.80 1.18 0.19; Si -1.91 -0.72 -2.26; O 1.08 -1.98 2.08; Si 1.06 -0.55 2.84; Si 1.76 -2.56 0.72; H 0.24 2.28 -2.36; O -0.43 -0.24 3.35; Si 3.29 -0.38 -0.93; Si 2.79 1.50 1.34; Si -0.26 -3.15 -1.40; O 0.71 -3.42 -0.14; Si -1.68 0.72 2.98; O 2.66 0.19 -2.29; H -2.36 -2.40 1.23"}}}}, "doubts": ["The cells are too small for a higher charge, which may be stabler."], "run_times": ["the guest's starting places, by geometry alone, 3 runs: 10 to 20 s each on 4 vCPUs (AMD EPYC 9755).", "relaxations with a learned potential, and not DFT, 18 runs (126 atoms): 7 to 26 s each on one shared H100.", "relaxations at each charge, in r²SCAN at the searches' cutoff, in our DFT code, 3 runs (126 atoms): 181 to 220 s each on one H100.", "single points in r²SCAN, then r²SCAN+rVV10, then PBEsol, with the search for lower states, in our DFT code, 12 runs (125 to 126 atoms): 50 to 430 s each on 8 vCPUs (AMD EPYC, AMD EPYC 9755, Intel Xeon).", "single points in HSE06, then DD-PBE0, with the search for lower states, in our DFT code, 3 runs (125 atoms): 14 to 23 s each on one H200.", "relaxations at each charge, in r²SCAN at the searches' cutoff, in our DFT code, 2 runs (126 atoms): 760 to 1,038 s each on 4 vCPUs (AMD EPYC 9755).", "single points in HSE06, then DD-PBE0, with the search for lower states, in our DFT code, 9 runs (126 atoms): 29 to 87 s each on one H100.", "relaxations of the film with the guest taken out, in r²SCAN at the searches' cutoff, in our DFT code, 3 runs (125 atoms): 355 to 508 s each on 4 vCPUs (AMD EPYC 9755).", "the free atom in r²SCAN, in our DFT code (1 atoms): 62 s on 8 vCPUs (AMD EPYC).", "the free atom in r²SCAN+rVV10, in our DFT code (1 atoms): 88 s on 8 vCPUs (AMD EPYC).", "the free atom in PBEsol, in our DFT code (1 atoms): 135 s on 8 vCPUs (AMD EPYC).", "the free atom in HSE06, in our DFT code (1 atoms): 79 s on 8 vCPUs (AMD EPYC).", "the free atom in DD-PBE0, in our DFT code (1 atoms): 184 s on 8 vCPUs (AMD EPYC 9755).", "the guest's own crystal, relaxed in r²SCAN, in our DFT code (1 atoms): 11 s on 8 vCPUs (AMD EPYC).", "the guest's own crystal, relaxed in r²SCAN+rVV10, in our DFT code (1 atoms): 13 s on 8 vCPUs (AMD EPYC).", "the guest's own crystal, relaxed in PBEsol, in our DFT code (1 atoms): 10 s on 8 vCPUs (AMD EPYC)."]}